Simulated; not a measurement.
{"formula": "Sr2Mo0.5Ru0.5O4", "space_group": "Immm", "property": "random alloy", "of": {"alloy": "Sr2Mo1-xRuxO4", "x": 0.5}, "method": {"name": "r²SCAN+U (U = 2.7 eV on Mo) on a special quasirandom cell of 112 atoms, at 0 K and without the entropy of mixing", "program": "The DFT code, and icet 4.0 for the arrangement", "known_error": "We have no test on such alloys, and in our tests on eight alloys of two metals, the mixing energy missed the measured or fitted one by 17 meV per atom on average, and by 48 in Cu–Au."}, "notes": ["In our tests two codes' mixing energies differed by up to 1.3 meV per atom, which here would be 0.04 eV in the interaction parameter.", "r²SCAN+U can choose the wrong magnetic order for an end member, or give one to a crystal that really has none.", "Spin–orbit coupling is left out, though it is strong on Ru, and can change or remove the moments, and with them the order and any gap.", "The distances are means over each shared site's 6 nearest atoms.", "The formation energy is relative to fcc Sr (ferromagnetic in r²SCAN, unlike the real metal; the moments lower that metal by about 8 meV per Sr atom), Mo's fitted energy, hcp Ru and O₂'s fitted energy."], "caution": "Some of these results are doubtful; see the notes after them.", "values": {"mixing_energy_meV_per_atom": -5.0, "interaction_parameter_eV_per_shared_site": -0.139, "formation_energy_eV_per_atom": -2.602, "net_spin_moment_μB_per_atom": 0.16, "mean_sizes_of_spin_moments_in_atomic_spheres_μB": {"Mo": 0.76, "Ru": 0.63, "O": 0.05}, "density_g_per_cm3": 5.74, "volume_Å3_per_atom": 13.97, "volume_above_vegards_law_percent": -0.3, "mean_nearest_neighbour_distances_Å": {"Mo–O": 1.99, "Ru–O": 2.0}}, "structure": {"cell": {"a": 3.891, "b": 3.929, "c": 12.79}, "sites": [["Sr", "4i", 0, 0, 0.3524], [{"Mo": 0.5, "Ru": 0.5}, "2a", 0, 0, 0], ["O", "2b", 0, 0.5, 0.5], ["O", "2d", 0.5, 0, 0.5], ["O", "4i", 0, 0, 0.1624]], "relaxed_in": "r²SCAN+U", "starting_structure": "one between the relaxed Sr2MoO4 and Sr2RuO4, both begun in the structure of Sr2MoO4, which is a calculated one from the Materials Project"}, "ground_state": {"method": "r²SCAN+U", "program": "dft", "energy_above_hull_meV_per_atom": 42}, "notes_on_the_results": {"notes": ["Those differ slightly, which adds to the error of any difference between the runs, and can by itself fail a check.", "One of its two starts of the spins gave no result, and may have been far lower, so its energies are only upper limits.", "By a learned potential, Sr2MoO4 would distort in this structure and gain 9 meV per atom. Its energy and volume leave that out, while the alloy's cell was free to distort, so the mixing energy may be too low, and the departure from Vegard's law may be the distortion's.", "By a learned potential, Sr2RuO4 would distort in this structure and gain 5 meV per atom. Its energy and volume leave that out, while the alloy's cell was free to distort, so the mixing energy may be too low, and the departure from Vegard's law may be the distortion's.", "Among measured and predicted phases the hull is of Sr3MoO6 (P1), Sr2RuO4 (Cmce) and Ru, and lies 47 meV per atom below the end members in this structure, from which the mixing energy is taken.", "The mixing energy takes the end members on the cell's own k-points, and would be −4.9 meV per atom with them on their usual meshes. In our tests on small cells of metals, the k-points left errors of up to 4 meV per atom in the mixing energy.", "The cell's spins were started in the ferromagnetic order that was found for Sr2RuO4, with its ions' orbitals filled as in the end members. Another cell, which was started in Sr2MoO4's order, gave no result. No other start was tried, so a lower state may exist, and a real alloy's spins may be disordered. The mixing energy is taken from each end member's own lowest state, which for Sr2MoO4 is antiferromagnetic.", "Of its spins, 2 of the 7 on Ru ended against the net moment, and 2 of the 7 on Ru had turned over.", "The cell comes out as a metal with its U, which suits insulators: a U favours moments, and an order of charges or orbitals that would open a gap can be missed.", "The structure is the supercell's average, in Sr2MoO4's symmetry, and the atoms lie up to 0.12 Å from its sites. A learned potential took the relaxation's first steps, and DFT finished it."]}, "run_times": {"this_property": ["r²SCAN+U single point, 19 runs: from 5 s (7 atoms, 100 k-points, spin-polarised) to 19 s (7 atoms, 972 k-points, spin-polarised) on 4 vCPUs, summing to 3.2 min.", "r²SCAN+U single point, 3 runs (14 atoms, spin-polarised): from 7 s (144 k-points, light settings) to 24 s (480 k-points) on 16 vCPUs (AMD EPYC), summing to 41 s.", "r²SCAN+U search for the lowest filling of the orbitals, 3 runs (spin-polarised, light settings): from 5 s (7 atoms, 32 k-points) to 53 s (7 atoms, 36 k-points) on 4 vCPUs (AMD EPYC), summing to 67 s.", "r²SCAN+U relaxation, 5 runs (spin-polarised): from 9 s (7 atoms, 400 k-points, 6 steps) to 57 s (14 atoms, 480 k-points, 10 steps) on 16 vCPUs (AMD EPYC), summing to 2.0 min.", "r²SCAN+U single point, 2 runs (14 atoms, spin-polarised, light settings): 9 s (30 k-points) and 24 s (144 k-points) on 4 vCPUs.", "r²SCAN+U single point (112 atoms, 75 k-points, spin-polarised): 53 min on 32 vCPUs (AMD EPYC).", "r²SCAN+U single point with band energies (14 atoms, 480 k-points, bands at 301 k-points, spin-polarised): 30 s on 16 vCPUs (AMD EPYC).", "The learned potential PET-MAD, first guess at the structure, which DFT may not use (14 atoms): 11 s on 4 vCPUs (Intel Xeon).", "r²SCAN single point, 2 runs (14 atoms): 15 s (144 k-points, light settings) and 18 s (60 k-points, spin-polarised) on 4 vCPUs (Intel Xeon).", "r²SCAN single point, 21 runs (spin-polarised): from 8 s (14 atoms, 144 k-points, light settings) to 3.2 min (56 atoms, 160 k-points) on 16 vCPUs, summing to 13 min.", "r²SCAN relaxation, 9 runs (spin-polarised): from 17 s (14 atoms, 225 k-points, 6 steps) to 2.3 min (56 atoms, 60 k-points, 5 steps) on 16 vCPUs, summing to 7.3 min.", "r²SCAN single point with band energies, 2 runs (7 atoms, 972 k-points, spin-polarised): 9 s (bands at 13 k-points) and 22 s (bands at 614 k-points) on 16 vCPUs.", "The learned potential PET-OMat, relaxations of the shaken end members, with the choice of their supercell (112 atoms): 4.8 min on 4 vCPUs (AMD EPYC).", "icet and the learned potential PET-OMat, search for a special quasirandom structure, and its relaxation to start DFT from (112 atoms): 89 s on 4 vCPUs (AMD EPYC).", "r²SCAN+U relaxation, unconverged, 5 runs (112 atoms, 48 k-points, spin-polarised, 6 steps): 2.9 to 4.6 h each on 32 vCPUs (Intel Xeon), summing to 18 h.", "r²SCAN+U relaxation (112 atoms, 48 k-points, spin-polarised, 4 steps): 2.5 h on 32 vCPUs (Intel Xeon).", "r²SCAN+U single point, with its SCF unconverged (112 atoms, 75 k-points, spin-polarised): 94 min on 32 vCPUs (AMD EPYC).", "r²SCAN+U single point, out of memory (112 atoms, 75 k-points, spin-polarised): 48 s on 32 vCPUs (Intel Xeon).", "r²SCAN+U single point (14 atoms, 600 k-points, spin-polarised): 91 s on 16 vCPUs (Intel Xeon).", "r²SCAN+U relaxation, with its SCF unconverged, 2 runs (112 atoms, 48 k-points, spin-polarised): 90 min to 2.1 h each on 32 vCPUs (Intel Xeon).", "r²SCAN+U relaxation, out of memory (112 atoms, 48 k-points, spin-polarised): 15 s on 32 vCPUs (Intel Xeon).", "Together these used 848 vCPU-hours.", "Its runs, timed or not, include those on its pure end members."]}}